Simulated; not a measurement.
{"formula": "ScTaNbO6", "space_group": "P4_2nm", "property": "magnetic ordering temperature, exchange couplings and magnons", "method": {"name": "r²SCAN fit to collinear orders' energies, with a classical Monte Carlo", "program": "The DFT code and UppASD 6.0.2", "known_error": "On insulators in our tests, it came within a quarter of the measured ordering temperature for 8 of 17, and was mostly too high."}, "notes": ["These values belong to the calculated collinear order, which may well not be the real one, and another order would have others.", "The couplings are from the energies of collinear orders, with the relaxed crystal held. 12 runs were made, in cells of up to 36 atoms. The k-meshes have 50 to 100 points.", "The Curie–Weiss temperature is much rougher than an ordering temperature, and can have the wrong sign where couplings compete.", "A coupling's neighbours are the number of such pairs that an atom of its first site has, on average.", "With the same couplings, quantum spins S would have mean-field and Curie–Weiss temperatures (S + 1)/S times as large as these classical ones.", "The values leave out spin–orbit coupling.", "The remaining notes are on the crystal's structure and ground state.", "r²SCAN can choose the wrong magnetic order, or give one to a crystal that really has none."], "caution": "Some of these results are doubtful; see the notes after them.", "structure": {"cell": {"a": 4.76, "c": 9.443}, "sites": [["Sc", "2a", 0, 0, 0], ["Ta", "2a", 0, 0, 0.3395], ["Nb", "2a", 0, 0, 0.6691], ["O", "4c", 0.1932, 0.1932, 0.4943], ["O", "4c", 0.2013, 0.2013, 0.1772], ["O", "4c", 0.2061, 0.2061, 0.8321]], "relaxed_in": "r²SCAN", "starting_structure": "a calculated one from the Alexandria database"}, "values": {"neel_temperature_K": null, "mean_field_temperature_K": null, "curie_weiss_temperature_K": -10, "model_keeps_the_order": null, "magnon_bandwidth_meV": null, "mean_spins_with_what_they_induce_μB": {"Nb": 1.0}, "chief_couplings": [{"pair": "Nb–Nb", "distance_Å": 5.8, "neighbours": 4, "spins": "half opposed", "J_meV": 0.59}, {"pair": "Nb–Nb", "distance_Å": 6.73, "neighbours": 2, "spins": "opposed", "J_meV": -2.47}]}, "ground_state": {"method": "r²SCAN", "program": "dft", "energy_above_hull_meV_per_atom": 59, "magnetic_order": "antiferromagnetic"}, "notes_on_the_results": {"notes": ["They are fitted to E = −Σ J e·e over pairs of unit vectors, so a positive J favours parallel spins. There are 4 couplings, out to 6.7 Å, which take in those of longer bonds. Of the couplings, 2 are too small to tell from none, and taken as none. The fit has no separate term for one bond within that reach, at 6.73 Å, so its coupling is either missing or taken in by others. The fit misses the energies by 0.27 meV per spin, where those energies span 6.3 meV per spin. So large a misfit could hide weak couplings that matter, so the results are rough.", "All of one atom's couplings add up to: Nb +4.93 meV. In such a sum each counts as positive where it favours this order. In the model, parallel spins lie 3.8 meV per spin above this order, with the structure held.", "Cooled in UppASD, the model ends in a spiral or canted state, 0.07 meV per spin below this order. That gain is 2.7% of the cooled state's energy. In that state the Nb–Nb pairs at 5.80 Å that are opposed in this order have a mean cosine of +0.20, and the Nb–Nb pairs at 5.80 Å that are parallel in this order have a mean cosine of +0.03. The gain is under twice what the fit misses its own energies by, so it doesn't show which state is really lower.", "In a classical Monte Carlo (UppASD) the cooled state orders at 1.9 K, against 20 K in mean field. Since that state isn't the collinear order that was calculated, neither of its temperatures is given as a value. In one direction its order has next to no stiffness, since its layers or chains are hardly coupled or since couplings cancel, and a lone layer or chain of such spins never quite orders. So the Monte Carlo's figure is only an estimate: the temperature at which the order spreads across the finite sample that was simulated, or across one of its layers. Whether and where the real crystal orders would depend on its anisotropy and on quantum fluctuations, which are left out.", "The remaining notes are on the crystal's structure and ground state.", "Without a U, the gap in r²SCAN of a compound with moments on an open d shell can be several times too narrow."]}, "run_times": {"this_property": ["r²SCAN single point, 10 runs (36 atoms, spin-polarised): from 13 s (50 k-points) to 31 s (54 k-points) on 16 vCPUs (AMD EPYC), summing to 3.7 min.", "r²SCAN single point, 2 runs (18 atoms, 100 k-points, spin-polarised): 22 to 32 s each on 4 vCPUs (AMD EPYC).", "UppASD, classical Heisenberg Monte Carlo temperature scan with the model's ground state (4 spins and 12 couplings per cell, supercells of some thousands of spins): 55 s on 16 vCPUs (Intel Xeon).", "Together these used 78 vCPU-minutes."]}}